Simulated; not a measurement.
{"formula": "MgPt5Ge", "space_group": "P4/mmm", "property": "relaxed structure and formation energy", "method": {"name": "r²SCAN", "program": "our DFT code", "known_error": "On alloys and other crystals with few anions or none in our tests, it missed measured formation enthalpies by 0.05 eV per atom and volumes by 1.5% on average. Its competing phases and elements may have used one too. Put on one zero, their energies agreed within 0.13 meV per atom in nine of ten, but about one magnetic run in fifty ended in another state."}, "notes": ["A learned potential took the relaxation's first steps, and DFT finished it. No distortion of lower symmetry was looked for, except any that an order of spins or orbitals brings, so the crystal may be unstable against one.", "The values with spin–orbit coupling rest on a further run, with no atom moved. All the others leave it out. In our tests on six compounds, our DFT code and VASP differed by 0.01 eV per atom on average in the coupling's effect on the formation energy.", "The hull is built from a list of measured and predicted phases of these elements, in the same method. Most of those were relaxed by a learned potential and then loosely by DFT, which in a few left the potential's cell as it was.", "In our tests the cohesive energies of 22 transition metals missed by 0.4 eV per atom on average, and a compound carries its elements' errors in proportion.", "The states at the Fermi level are averaged over about 0.1 eV.", "A label such as Pt1 counts that element's sites, in the structure's order.", "The formation energy is relative to hcp Mg, fcc Pt and diamond Ge.", "Our list of phases has no other structure of this formula, so none was compared."], "values": {"formation_energy_eV_per_atom": -0.546, "energy_above_hull_meV_per_atom": 0, "cohesive_energy_eV_per_atom": 5.4, "band_gap_eV": 0.0, "states_at_fermi_level_per_eV_per_atom": 0.6, "unenhanced_sommerfeld_coefficient_mJ_per_K2_per_mol_of_atoms": 1.41, "density_g_per_cm3": 16.06, "volume_Å3_per_atom": 15.84, "magnetic_order": "none", "formation_energy_with_spin_orbit_eV_per_atom": -0.51, "band_gap_with_spin_orbit_eV": 0.0, "states_at_fermi_level_with_spin_orbit_per_eV_per_atom": 0.62, "dimensions_of_bonding": 3, "is_polar": false, "nearest_neighbours_Å": {"Pt–Ge": 2.52, "Mg–Pt": 2.78}, "neighbours": {"Mg": "12 Pt (4 at 2.78 and 8 at 2.81 Å) [cuboctahedron]", "Pt1": "4 Mg at 2.78 Å and 8 Pt at 2.81 Å [cuboctahedron]", "Pt2": "2 Ge at 2.52 Å (102° apart), 7 Pt (4 at 2.78, 2 at 2.81 and 1 at 3.16 Å) and 2 Mg at 2.81 Å", "Ge": "8 Pt at 2.52 Å [cube]"}, "shortest_distances_of_other_pairs_Å": {"Mg–Mg": 3.93, "Ge–Ge": 3.93}, "lowest_mixture_of_other_formulas": [{"formula": "MgPt7Ge2", "space_group": "I4/mmm", "share_of_atoms": 0.714, "formation_energy_eV_per_atom": -0.514, "structure_is_from": "Alexandria"}, {"formula": "MgPt3", "space_group": "Pm-3m", "share_of_atoms": 0.286, "formation_energy_eV_per_atom": -0.625, "structure_is_from": "the Materials Project"}], "energy_above_that_mixture_meV_per_atom": 0}, "structure": {"cell": {"a": 3.93, "c": 7.179}, "sites": [["Mg", "1a", 0, 0, 0], ["Pt", "1c", 0.5, 0.5, 0], ["Pt", "4i", 0, 0.5, 0.2798], ["Ge", "1d", 0.5, 0.5, 0.5]], "relaxed_in": "r²SCAN", "before_relaxation": {"source": "a calculated one from the Alexandria database", "space_group": "P4/mmm", "cell": {"a": 3.972, "c": 7.22}, "sites": [["Mg", "1a", 0, 0, 0], ["Pt", "1c", 0.5, 0.5, 0], ["Pt", "4i", 0, 0.5, 0.2795], ["Ge", "1d", 0.5, 0.5, 0.5]]}}, "notes_on_the_results": {"notes": ["The relaxed crystal is itself among the listed phases, one from Alexandria.", "No lower state came from starting with parallel or opposed spins."]}, "run_times": {"relaxation_and_ground_state": ["The learned potential PET-MAD, first guess at the structure, which DFT may not use (7 atoms): 13 s on 4 vCPUs (AMD EPYC).", "Our DFT code, r²SCAN single point, 11 runs: from 7 s (7 atoms, 294 k-points, light settings) to 21 s (7 atoms, 294 k-points, spin-polarised, light settings) on 4 vCPUs (AMD EPYC), summing to 2.4 min.", "Our DFT code, r²SCAN single point (14 atoms, 147 k-points, spin-polarised, light settings): 9 s on 16 vCPUs (AMD EPYC).", "Our DFT code, r²SCAN relaxation (7 atoms, 384 k-points, 7 steps): 19 s on 4 vCPUs (AMD EPYC).", "Our DFT code, r²SCAN relaxation (7 atoms, 810 k-points, 4 steps): 8 s on 16 vCPUs (AMD EPYC).", "Our DFT code, r²SCAN single point with band energies (7 atoms, 384 k-points, bands at 205 k-points): 12 s on 4 vCPUs (AMD EPYC).", "Our DFT code, r²SCAN single point with density of states (7 atoms, 216 k-points, 1,728-point k-mesh for the density of states): 16 s on 4 vCPUs (AMD EPYC).", "Our DFT code, r²SCAN+SOC single point with density of states (7 atoms, 216 k-points, 1,728-point k-mesh for the density of states): 24 s on 16 vCPUs (AMD EPYC).", "Together these used 25 vCPU-minutes."]}}